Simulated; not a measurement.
{"formula": "FeSe2", "space_group": "Cmce", "property": "one free layer's structure and bands, and the energy to peel it off the crystal", "method": {"name": "r²SCAN+rVV10", "program": "dft", "known_error": "Layers with moments or a Hubbard U are all but untested against measurement, and in our tests of r²SCAN+rVV10 on others its exfoliation energies lay within the wide scatter of measurements for three crystals and 35% under the one measurement for a fourth, and of gapless layers only graphene has been compared, whose work function it put 0.3 eV too low."}, "notes": ["The layer's values leave out spin–orbit coupling.", "The free layer keeps the order of spins that it has within the crystal, and no other was tried.", "r²SCAN can give a metal moments that the real one lacks, so the layer's may be false, and so may the bands that it has with them.", "The crystal's spins or orbitals distort it. The bulk structure given here averages that out, but the layer keeps it, and its strain and contacts are counted from the distorted crystal.", "The shortest contact between the crystal's layers is Se–Se.", "The layer was relaxed with about 14 Å of vacuum between its images, keeping its symmetry, and wasn't tested for distortions or unstable vibrations. Its cell is converged to about 0.3% by its stress, with any steps made between relaxations in fixed cells.", "The space group and the ground state are the bulk crystal's, as are the sizes of the errors in the later notes, though their warnings about the method hold for the layer too.", "The remaining notes are on the crystal's structure and ground state.", "Without a U, r²SCAN+rVV10 can turn an insulating sulfide or selenide with moments into a metal, as r²SCAN did GaV₄S₈ in our tests, though most such metals had no gap in HSE06 either.", "r²SCAN+rVV10 can give a metal moments that are too large, or that the real one lacks, and can choose the wrong order."], "caution": "Some of these results are doubtful; see the notes after them.", "structure": {"free_layer": {"layer_group_in_its_standard_setting": "p-1", "cell": {"a": 3.343, "b": 6.044, "gamma": 91.08}, "columns": ["element", "x", "y", "height_Å", "moment_within_its_sphere_μB"], "atoms": [["Fe", 0.25, 0.25, 0.0, -2.16], ["Fe", 0.75, 0.75, 0.0, 2.16], ["Se", 0.2485, 0.5769, -1.384, 0.01], ["Se", 0.7485, 0.0769, -1.384, -0.01], ["Se", 0.2515, 0.9231, 1.384, 0.01], ["Se", 0.7515, 0.4231, 1.384, -0.01]], "relaxed_in": "r²SCAN+rVV10"}, "bulk_crystal": {"cell": {"a": 3.544, "b": 5.817, "c": 11.546}, "sites": [["Fe", "4a", 0, 0, 0], ["Se", "8f", 0, 0.1602, 0.3814]], "relaxed_in": "r²SCAN+rVV10", "starting_structure": "a calculated one from the Alexandria database"}}, "values": {"exfoliation_energy_meV_per_Å2": 22.7, "exfoliation_energy_meV_per_atom": 78, "exfoliation_energy_from_a_better_stacking_meV_per_Å2": 23.6, "layer_band_gap_eV": 0.0, "layer_states_at_fermi_level_per_eV_per_atom": 0.54, "layer_work_function_eV": 5.24, "layer_magnetic_order": "antiferromagnetic", "layer_thickness_between_outermost_nuclei_Å": 2.77, "layer_strain_when_freed_percent": {"least": -2.6, "greatest": 0.6}, "layer_spacing_in_the_crystal_Å": 5.77, "shortest_contact_between_layers_Å": 3.49}, "ground_state": {"method": "r²SCAN+rVV10", "program": "dft", "energy_above_hull_meV_per_atom": 100, "magnetic_order": "antiferromagnetic", "kind_of_order_is_decided_in_this_method": false}, "notes_on_the_results": {"notes": ["By an estimate from runs of rigid layers, the crystal would gain 1.0 meV/Å² by sliding its layers to another stacking.", "The cell given is the layer's magnetic one, with 2 times the area of its chemical cell.", "The remaining notes are on the crystal's structure and ground state.", "The crystal's relaxation began in space group Pnma with 12 atoms in the primitive cell, and ended within 0.03 Å of the higher symmetry of space group Cmce.", "The crystal lies 100 meV per atom above another structure of this formula, a measured one (COD 9017436) in space group Pnnm.", "The magnetic order is undecided, since the lowest states are too close to rank with confidence.", "In its magnetic order, a distortion strains the crystal by up to 0.3% and shifts atoms by up to 0.02 Å, which is averaged out in the structure that is given."]}, "run_times": {"this_property": ["r²SCAN+rVV10 single point, 34 runs (spin-polarised): from 15 s (6 atoms, 153 k-points, cell with vacuum) to 19 min (24 atoms, 384 k-points) on 16 vCPUs, summing to 4.0 h.", "r²SCAN+rVV10 relaxation in a fixed cell, 9 runs (12 atoms, 64 k-points, spin-polarised, cell with vacuum): from 21 s (3 steps) to 62 s (5 steps) on 16 vCPUs (AMD EPYC), summing to 5.3 min.", "r²SCAN+rVV10 single point with band energies (6 atoms, 153 k-points, bands at 334 k-points, spin-polarised, cell with vacuum): 21 s on 16 vCPUs (AMD EPYC).", "Together these used 66 vCPU-hours."]}}